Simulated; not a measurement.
{"series": "The ions of VCl₄₋ₙIₙ, in the gas", "what_changes": "the number of Cl ligands that I replaces, n", "about": "These values are gathered from the members' own records, and the series may have further members that aren't given here. A pair of members is compared in the methods that have both. The methods disagree on it if two put it in opposite orders, each by more than any stated margin, and it's otherwise too close to tell if one is within that margin. Signs are counted likewise. A percentage is null where the mean size is within the margin. Agreement between methods doesn't show that they're right.", "quantities": [{"quantity": "the vertical ionisation energy, in eV", "methods_and_checks": ["Single points in PySCF, in a triple-zeta basis with diffuse functions (quadruple zeta for CCSD(T)), on ωB97X-D3(BJ) structures, with a shared spin–orbit shift and, unless the value is vertical, zero-point energy. A member may never have been made. The check that follows covers only the members that are marked as within it. On 24 measured vertical ionisation energies of transition metals' compounds (d⁰ and d¹⁰ halides and oxides, metallocenes and two carbonyls), ωB97M-V is off by a mean of 0.22 eV (2.3%), which passes the limit of 5% that was set beforehand, as do its trends."], "members": [{"member": "VCl4", "note": "ωB97M-V is 0.75 eV from CCSD(T) for this value, so the main value is unsure. CCSD(T) is unsure, since its triples move it by 1.27 eV for this value.", "ωB97M-V": 9.72, "PBE0-D3(BJ)": 9.44, "r²SCAN-D4": 8.86, "B2GP-PLYP-D3(BJ)": 8.36, "CCSD(T)": 8.97}, {"member": "VCl3I", "note": "ωB97M-V is 0.83 eV from CCSD(T) for this value, so the main value is unsure. CCSD(T) is unsure, since its triples move it by 1.21 eV for this value. Its own record has more doubts.", "ωB97M-V": 9.38, "PBE0-D3(BJ)": 9.06, "r²SCAN-D4": 8.5, "B2GP-PLYP-D3(BJ)": 7.88, "CCSD(T)": 8.55}, {"member": "VI4", "note": "ωB97M-V is 0.96 eV from CCSD(T) for this value, so the main value is unsure. CCSD(T) is unsure, since its triples move it by 1.09 eV for this value. Its own record has more doubts.", "ωB97M-V": 8.58, "PBE0-D3(BJ)": 8.18, "r²SCAN-D4": 7.69, "B2GP-PLYP-D3(BJ)": 6.56, "CCSD(T)": 7.62}], "agreement": {"margin": 0.05, "all methods": {"on_each_member's_sign": {"agree": 3, "disagree": 0}, "on_each_pair's_order": {"agree": 3, "disagree": 0}}, "PBE0-D3(BJ) against ωB97M-V": {"on_each_member's_sign": {"agree": 3, "disagree": 0}, "on_each_pair's_order": {"agree": 3, "disagree": 0}, "mean_difference": -0.333, "mean_absolute_difference_as_percent_of_the_mean_size": 3.6, "mean_absolute_difference_in_changes_between_members_as_percent_of_their_mean_size": 10.5}, "r²SCAN-D4 against ωB97M-V": {"on_each_member's_sign": {"agree": 3, "disagree": 0}, "on_each_pair's_order": {"agree": 3, "disagree": 0}, "mean_difference": -0.877, "mean_absolute_difference_as_percent_of_the_mean_size": 9.5, "mean_absolute_difference_in_changes_between_members_as_percent_of_their_mean_size": 2.6}, "B2GP-PLYP-D3(BJ) against ωB97M-V": {"on_each_member's_sign": {"agree": 3, "disagree": 0}, "on_each_pair's_order": {"agree": 3, "disagree": 0}, "mean_difference": -1.63, "mean_absolute_difference_as_percent_of_the_mean_size": 17.6, "mean_absolute_difference_in_changes_between_members_as_percent_of_their_mean_size": 57.9}, "CCSD(T) against ωB97M-V": {"on_each_member's_sign": {"agree": 3, "disagree": 0}, "on_each_pair's_order": {"agree": 3, "disagree": 0}, "mean_difference": -0.847, "mean_absolute_difference_as_percent_of_the_mean_size": 9.2, "mean_absolute_difference_in_changes_between_members_as_percent_of_their_mean_size": 18.4}}}, {"quantity": "the adiabatic ionisation energy, in eV", "methods_and_checks": ["Single points in PySCF, in a triple-zeta basis with diffuse functions (quadruple zeta for CCSD(T)), on ωB97X-D3(BJ) structures, with a shared spin–orbit shift and, unless the value is vertical, zero-point energy. A member may never have been made. Each ion has the lowest form that any start reached. Other isomers weren't searched for, and may lie lower. The check that follows covers only the members that are marked as within it. On 23 measured adiabatic ionisation energies of transition metals' compounds (small oxides, carbonyls, Cp compounds and three monofluorides), ωB97M-V is off by a mean of 0.22 eV (2.9%), which passes the limit of 5% that was set beforehand, as do its trends."], "members": [{"member": "VCl4", "note": "ωB97M-V is 0.60 eV from CCSD(T) for this value, so the main value is unsure. CCSD(T) is unsure, since its triples move it by 1.00 eV for this value.", "ωB97M-V": 9.51, "PBE0-D3(BJ)": 9.27, "r²SCAN-D4": 8.8, "B2GP-PLYP-D3(BJ)": 8.42, "CCSD(T)": 8.9}, {"member": "VCl3I", "note": "ωB97M-V is 0.68 eV from CCSD(T) for this value, so the main value is unsure. CCSD(T) is unsure, since its triples move it by 0.98 eV for this value.", "ωB97M-V": 9.24, "PBE0-D3(BJ)": 8.96, "r²SCAN-D4": 8.51, "B2GP-PLYP-D3(BJ)": 7.96, "CCSD(T)": 8.56}, {"member": "VI4", "note": "ωB97M-V is 0.79 eV from CCSD(T) for this value, so the main value is unsure. CCSD(T) is unsure, since its triples move it by 0.92 eV for this value. Its own record has more doubts.", "ωB97M-V": 8.56, "PBE0-D3(BJ)": 8.22, "r²SCAN-D4": 7.84, "B2GP-PLYP-D3(BJ)": 6.77, "CCSD(T)": 7.78}], "agreement": {"margin": 0.05, "all methods": {"on_each_member's_sign": {"agree": 3, "disagree": 0}, "on_each_pair's_order": {"agree": 3, "disagree": 0}}, "PBE0-D3(BJ) against ωB97M-V": {"on_each_member's_sign": {"agree": 3, "disagree": 0}, "on_each_pair's_order": {"agree": 3, "disagree": 0}, "mean_difference": -0.287, "mean_absolute_difference_as_percent_of_the_mean_size": 3.1, "mean_absolute_difference_in_changes_between_members_as_percent_of_their_mean_size": 10.5}, "r²SCAN-D4 against ωB97M-V": {"on_each_member's_sign": {"agree": 3, "disagree": 0}, "on_each_pair's_order": {"agree": 3, "disagree": 0}, "mean_difference": -0.72, "mean_absolute_difference_as_percent_of_the_mean_size": 7.9, "mean_absolute_difference_in_changes_between_members_as_percent_of_their_mean_size": 2.1}, "B2GP-PLYP-D3(BJ) against ωB97M-V": {"on_each_member's_sign": {"agree": 3, "disagree": 0}, "on_each_pair's_order": {"agree": 3, "disagree": 0}, "mean_difference": -1.39, "mean_absolute_difference_as_percent_of_the_mean_size": 15.2, "mean_absolute_difference_in_changes_between_members_as_percent_of_their_mean_size": 73.7}, "CCSD(T) against ωB97M-V": {"on_each_member's_sign": {"agree": 3, "disagree": 0}, "on_each_pair's_order": {"agree": 3, "disagree": 0}, "mean_difference": -0.69, "mean_absolute_difference_as_percent_of_the_mean_size": 7.6, "mean_absolute_difference_in_changes_between_members_as_percent_of_their_mean_size": 17.9}}}, {"quantity": "the adiabatic electron affinity, in eV", "methods_and_checks": ["Single points in PySCF, in a triple-zeta basis with diffuse functions (quadruple zeta for CCSD(T)), on ωB97X-D3(BJ) structures, with a shared spin–orbit shift and, unless the value is vertical, zero-point energy. A member may never have been made. Each ion has the lowest form that any start reached. Other isomers weren't searched for, and may lie lower. The check that follows covers only the members that are marked as within it. On 36 measured adiabatic electron affinities of transition metals' compounds (mostly oxides and carbonyls, with only two halides), ωB97M-V is off by a mean of 0.20 eV (9.8%), which passes the limit of 12% that was set beforehand, as do its trends."], "members": [{"member": "VCl4", "note": "ωB97M-V is 0.41 eV from CCSD(T) for this value, so the main value is unsure. CCSD(T) is unsure, since its triples move it by 0.87 eV for this value.", "ωB97M-V": 4.28, "PBE0-D3(BJ)": 3.98, "r²SCAN-D4": 3.58, "B2GP-PLYP-D3(BJ)": 3.73, "CCSD(T)": 3.87}, {"member": "VCl3I", "note": "ωB97M-V is 0.50 eV from CCSD(T) for this value, so the main value is unsure. CCSD(T) is unsure, since its triples move it by 0.91 eV for this value.", "ωB97M-V": 4.33, "PBE0-D3(BJ)": 4.0, "r²SCAN-D4": 3.6, "B2GP-PLYP-D3(BJ)": 3.63, "CCSD(T)": 3.84}, {"member": "VI4", "note": "ωB97M-V is 0.68 eV from CCSD(T) for this value, so the main value is unsure. CCSD(T) is unsure, since its triples move it by 0.98 eV for this value.", "ωB97M-V": 4.5, "PBE0-D3(BJ)": 4.1, "r²SCAN-D4": 3.73, "B2GP-PLYP-D3(BJ)": 3.41, "CCSD(T)": 3.82}], "agreement": {"margin": 0.05, "all methods": {"on_each_member's_sign": {"agree": 3, "disagree": 0}, "on_each_pair's_order": {"agree": 0, "disagree": 2, "too_close_to_tell": 1}}, "PBE0-D3(BJ) against ωB97M-V": {"on_each_member's_sign": {"agree": 3, "disagree": 0}, "on_each_pair's_order": {"agree": 2, "disagree": 0, "too_close_to_tell": 1}, "mean_difference": -0.343, "mean_absolute_difference_as_percent_of_the_mean_size": 7.9, "mean_absolute_difference_in_changes_between_members_as_percent_of_their_mean_size": 45.5}, "r²SCAN-D4 against ωB97M-V": {"on_each_member's_sign": {"agree": 3, "disagree": 0}, "on_each_pair's_order": {"agree": 2, "disagree": 0, "too_close_to_tell": 1}, "mean_difference": -0.733, "mean_absolute_difference_as_percent_of_the_mean_size": 16.8, "mean_absolute_difference_in_changes_between_members_as_percent_of_their_mean_size": 31.8}, "B2GP-PLYP-D3(BJ) against ωB97M-V": {"on_each_member's_sign": {"agree": 3, "disagree": 0}, "on_each_pair's_order": {"agree": 0, "disagree": 2, "too_close_to_tell": 1}, "mean_difference": -0.78, "mean_absolute_difference_as_percent_of_the_mean_size": 17.8, "mean_absolute_difference_in_changes_between_members_as_percent_of_their_mean_size": 245.5}, "CCSD(T) against ωB97M-V": {"on_each_member's_sign": {"agree": 3, "disagree": 0}, "on_each_pair's_order": {"agree": 0, "disagree": 0, "too_close_to_tell": 3}, "mean_difference": -0.527, "mean_absolute_difference_as_percent_of_the_mean_size": 12.1, "mean_absolute_difference_in_changes_between_members_as_percent_of_their_mean_size": 122.7}}}, {"quantity": "the peak of the total cross section for ionisation by electrons, in Å²", "methods_and_checks": ["The binary-encounter-Bethe (BEB) model, on PySCF's Hartree–Fock orbitals with its threshold moved to DFT's ionisation energy, or on G₀W₀'s levels from ωB97X-D3(BJ). Both have core potentials beyond Ne. On 1 measured peak cross section of a transition metal's compound, BEB on Hartree–Fock's levels is off by 0.30 Å² (2.0%), but that is too few to judge."], "members": [{"member": "VCl4", "BEB on Hartree–Fock's levels": 14.3, "BEB on G₀W₀'s levels": 16.6}, {"member": "VCl3I", "BEB on Hartree–Fock's levels": 16.3, "BEB on G₀W₀'s levels": 18.5}, {"member": "VI4", "BEB on Hartree–Fock's levels": 22.8, "BEB on G₀W₀'s levels": 25.6}], "agreement": {"BEB on G₀W₀'s levels against BEB on Hartree–Fock's levels": {"on_each_member's_sign": {"agree": 3, "disagree": 0}, "on_each_pair's_order": {"agree": 3, "disagree": 0}, "mean_difference": 2.43, "mean_absolute_difference_as_percent_of_the_mean_size": 13.7, "mean_absolute_difference_in_changes_between_members_as_percent_of_their_mean_size": 7.1}}}, {"quantity": "the mean static electronic polarisability, in Å³", "methods_and_checks": ["ωB97M-V without its VV10 term, in PySCF, with all electrons in x2c-TZVPPall and diffuse functions. The polarisability is the electronic part alone, from the dipole in small static fields. The check that follows covers only the members that are marked as within it. On 16 measured polarisabilities (of hydrides, halides, three metallocenes and OsO4), ωB97M-V is off by a mean of 0.31 Å³ (3.6%), which passes the limit of 6% that was set beforehand, as do its trends."], "members": [{"member": "VCl4", "ωB97M-V": 14.3}, {"member": "VCl3I", "ωB97M-V": 17.7}, {"member": "VI4", "ωB97M-V": 28.1}]}]}